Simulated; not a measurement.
{"formula": "Sr2NiSi", "space_group": "Amm2", "property": "magnetic ground state among collinear orders", "method": {"name": "r²SCAN", "program": "dft", "known_error": "On metals of V to Ni other than oxides and halides in our tests, it told rightly whether a magnet has a net moment or is an antiferromagnet in 82 of 96, made strong magnets' net moments 14% too large on average, and gave moments to 13 of 22 that have no magnetic order. Its competing phases and elements may have used any of our builds. Put on one zero, their energies agreed within 0.13 meV per atom in nine of ten, but about one magnetic run in fifty ended in another state."}, "notes": ["The moments are spins alone, and a site's is that within a sphere whose radius is about 0.4 of its atom's shortest bond.", "Plain r²SCAN's moments in the antiferromagnetic metals that we tested were about right where the measured ones are large, but 1 to 2 μB too high where those are about 2 μB or less. Plain r²SCAN also gives moments, small or large, to many metals that have no magnetic order."], "caution": "Some of these results are doubtful; see the notes after them.", "structure": {"cell": {"a": 4.356, "b": 4.935, "c": 10.107}, "sites": [["Sr", "2a", 0, 0, 0], ["Sr", "2b", 0.5, 0, 0.3016], ["Ni", "2a", 0, 0, 0.6767], ["Si", "2b", 0.5, 0, 0.6213]], "relaxed_in": "r²SCAN", "starting_structure": "a calculated one from the Alexandria database"}, "values": {"magnetic_order": "antiferromagnetic", "kind_of_order_is_decided_in_this_method": false, "net_moment_μB_per_formula_unit": 0.0, "site_moments_μB": {"Ni": [0.18, -0.18]}, "list_of_orders": [{"order": "the ground state's order (spins opposed in all of the Ni–Ni pairs at 4.94 Å)", "energy_meV_per_magnetic_atom": -1.8}, {"order": "no moments", "energy_meV_per_magnetic_atom": 0}]}, "ground_state": {"method": "r²SCAN", "program": "dft", "energy_above_hull_meV_per_atom": 99}, "notes_on_the_results": {"notes": ["By their coarse meshes of k-points, the list's energies can be several meV off.", "Another structure of this formula, one from Alexandria in space group R3m, lies 49 meV per atom below the crystal.", "The magnetic order is undecided, since the lowest states are too close to rank with confidence. The values are for one of them. Spins are parallel out to 4.36 Å, and opposed in all of the Ni–Ni pairs at 4.94 Å and in half at 5.62 Å. The spins form alternating (011) layers, 4.4 Å apart. Only some starts reach its moments, and DFT often gives such a metal moments that the real one lacks, so this one's may not be real.", "This is the lowest state found from eight collinear starts. The list's distances and energies, per Ni, are from rougher runs with fewer k-points, on the structure relaxed from parallel spins. With the full k-points, and relaxed only where that promised a gain, this state lies 1.5 meV per Ni below the state without moments. Relaxing this order promised next to no gain, so its structure is the one to which the parallel start relaxed."]}}